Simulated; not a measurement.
{"formula": "Sr2GeSe4", "space_group": "Ama2", "property": "point defect", "of": {"defect": "F on Se's site", "site": ["Se", "4b", 0.25, 0.0763, 0.8119]}, "method": {"name": "HSE06 supercell at one k-point, with the atoms held where r²SCAN+rVV10 left them after a search in PBEsol, and corrected for its size", "program": "VASP 6.6.1, with our DFT code for the band gap and the permittivities, and pydefect 0.10.1 for the correction", "known_error": "Twenty donors' levels were 0.13 eV from measured ones on average, but the eight deeper than 0.1 eV were 0.3 off and the worst 1.2."}, "notes": ["Only the nearest neighbours are listed, so longer bonds may be left out.", "The remaining notes are on the crystal's structure and ground state.", "The gap in r²SCAN+rVV10 is typically 20 to 30% too narrow, by our tests."], "caution": "Some of these results are doubtful; see the notes after them.", "structure": {"cell": {"a": 10.277, "b": 10.537, "c": 7.426}, "sites": [["Sr", "4a", 0, 0, 0], ["Sr", "4b", 0.25, 0.1921, 0.4456], ["Ge", "4b", 0.25, 0.2749, 0.9635], ["Se", "4b", 0.25, 0.0763, 0.8119], ["Se", "4b", 0.25, 0.4312, 0.7342], ["Se", "8c", 0.0605, 0.2828, 0.1435]], "relaxed_in": "r²SCAN+rVV10", "starting_structure": "a measured one from the Crystallography Open Database"}, "values": {"host_band_gap_eV": 2.7, "stable_charges": [1, -1], "transition_levels": [{"charges": "+1/-1", "above_valence_band_eV": 1.79, "below_conduction_band_eV": 0.91}]}, "ground_state": {"method": "r²SCAN+rVV10", "program": "our DFT code", "energy_above_hull_meV_per_atom": 0, "magnetic_order": "none"}, "notes_on_the_results": {"notes": ["Charges from +1 to −1 were calculated, in a supercell of 56 atoms whose images lie 12.7 Å apart. There, at one mean-value k-point, away from Γ, VASP relaxed twelve defect structures with PBEsol, and then, with r²SCAN+rVV10, the best at each charge that the defect held. A relaxation stops, often at its first step in the second functional, once it is predicted to gain under 4 meV more in the first or 8 meV in the second, and that gain is counted. One that runs out of steps may have up to 50 meV left. The size correction (after Kumagai and Oba) uses a static permittivity of 10.8 to 11.2 by axis. Of three sites it is on the one that is lowest at a charge of +1, by 0.23 and 0.50 eV in PBEsol. Its other charges were started only there, and on another site its levels may differ.", "VASP then ran HSE06 on three of the defect's structures and on the perfect cell, with the atoms held. Those are the states that were stable in r²SCAN or might become so, and the hybrid hasn't tested any other charge. The valence-band top is the perfect cell's highest level, moved by r²SCAN's step from its k-point to the true top, and the gap of 2.7 eV is HSE06's by our DFT code.", "As the Fermi level rises through the gap, the defect's charge goes from +1 to −1. (+1/−1) lies 1.79 eV above the valence-band top and 0.91 eV below the conduction-band bottom. It takes more than one electron at once (negative U), and there the charge 0 lies 0.14 eV higher.", "Counting from the valence-band top, the study from r²SCAN+rVV10's energies, in the same gap, has (+1/−1) at 1.69 eV.", "At a charge of +1, it has 1 Ge at 2.00 Å and 3 Sr at 2.66 to 2.97 Å, where Se had 1 Ge at 2.38 Å and 3 Sr at 2.98 to 3.03 Å, and lies 0.6 Å off the site. At a charge of −1, it has 3 Sr at 2.48 to 2.58 Å, where Se had 1 Ge at 2.38 Å and 3 Sr at 2.98 to 3.03 Å (of which 1 Ge is now 3.06 Å away), and lies 0.8 Å off the site.", "HSE06 often makes so wide a gap too narrow, by a few tenths of an eV or, in the widest, by over 2 eV, so levels may lie further from one edge or both than is given, and one just inside the true gap may be missed."]}, "run_times": {"this_property": ["Our DFT code, r²SCAN single point, 2 runs (14 atoms): 21 s (32 k-points) and 46 s (96 k-points) on 4 vCPUs (Intel Xeon Platinum 8488C).", "Our DFT code, r²SCAN single point with band energies (14 atoms, 32 k-points, bands at 54 k-points): 19 s on 16 vCPUs (AMD EPYC).", "Our DFT code, r²SCAN single point with band energies, 2 runs (14 atoms): 19 s (32 k-points, bands at 8 k-points) and 31 s (63 k-points, bands at 4 k-points) on 4 vCPUs (AMD EPYC).", "Our DFT code, HSE06 single point with band energies (14 atoms, 32 k-points, bands at 1 k-point): 2.8 min on 16 vCPUs (AMD EPYC).", "Our DFT code, r²SCAN DFPT Γ-point phonons, permittivity and Born charges with their ground state (14 atoms, 48 k-points, further k-points of its own for the field's response): 1.7 min on 16 vCPUs (AMD EPYC).", "pydefect, finite-size charge corrections, 13 runs: 2 to 3 s each on 4 vCPUs, summing to 28 s.", "Its runs, timed or not, include those on the perfect crystal, and the semilocal search for the defect's structures."]}}